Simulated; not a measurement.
{"formula": "RbTlAgCl6", "space_group": "C2", "property": "orbital make-up of the electronic states", "method": {"name": "r²SCAN+rVV10, with Löwdin's projections of the states", "program": "our DFT code", "known_error": "In our tests on 61 crystals, our DFT code and VASP agreed within 0.05 eV on a centre and 1 point on a share nine times in ten, but another choice of orbitals often changes a share by 10 to 60% of itself, and typically moves a centre by 0.1 eV, or by 0.3 for an early metal's d and 0.7 for a metal's p."}, "notes": ["Our DFT code projects the states on free atoms' orbitals, made orthogonal by Löwdin's method, and our own script averages over energy, so counts and shares are approximate.", "A shell's centre is the mean energy of the middle 80% of its filled states, over all its element's atoms, and its marks are the means around their 10% and 90% points. Its count includes its share of the bonds, so a formally empty shell has one too.", "Energies are from the valence-band top, and states are counted down to −12 eV, or −17 for Rb 4p, Tl 6s, Tl 6p and Cl 3p. A shell may have gaps between its marks, so its centre is a mean and needn't be a level. Weight in a distant band can pull a mark far out, and the centre too.", "The shares of the highest filled and the lowest empty state are means over any states that are degenerate with them. Those within 0.3 eV can differ, since a flatter band nearby can outweigh that state.", "The rest of the states lies in shells that aren't named, such as most elements' outer s, or in no orbital, as between the atoms. Most metals' empty p shells aren't projected on, so their neighbours' counts and shares take in part of that weight.", "These states are calculated without spin–orbit coupling, which would split Rb 4p and Tl 6p.", "The remaining notes are on the crystal's structure and ground state.", "Without a U, the gap in r²SCAN+rVV10 of a compound with moments on an open d shell can be several times too narrow.", "r²SCAN+rVV10 can choose the wrong magnetic order, or give one to a crystal that really has none."], "caution": "The crystal's structure or ground state is in some doubt; see the notes after the results.", "structure": {"cell": {"a": 7.091, "b": 11.096, "c": 7.06, "beta": 95.12}, "sites": [["Rb", "2a", 0, 0, 0], ["Tl", "2b", 0, 0.3389, 0.5], ["Ag", "2b", 0, 0.6866, 0.5], ["Cl", "4c", 0.1228, 0.5247, 0.7138], ["Cl", "4c", 0.1805, 0.2069, 0.7409], ["Cl", "4c", 0.1889, 0.8388, 0.6889]], "relaxed_in": "r²SCAN+rVV10", "starting_structure": "a calculated one from the Alexandria database"}, "values": {"filled_shells": {"Rb 4p": {"electrons_per_atom": 6.0, "centre_eV": -8.99, "lower_mark_eV": -9.0, "upper_mark_eV": -8.9}, "Tl 6s": {"electrons_per_atom": 1.0, "centre_eV": -6.3, "lower_mark_eV": -13.2, "upper_mark_eV": -5.1}, "Tl 6p": {"electrons_per_atom": 1.3, "centre_eV": null, "lower_mark_eV": null, "upper_mark_eV": -2.2}, "Ag 4d": {"electrons_per_atom": 9.5, "centre_eV": -3.09, "lower_mark_eV": -4.4, "upper_mark_eV": -1.0}, "Cl 3p": {"electrons_per_atom": 5.5, "centre_eV": -1.91, "lower_mark_eV": -4.0, "upper_mark_eV": -0.9}}, "shares_within_0.3_eV_of_the_valence_band_top_percent": {"Cl 3p": 70, "Ag 4d": 27, "the rest": 2}, "shares_within_0.3_eV_of_the_conduction_band_bottom_percent": {"Cl 3p": 61, "Ag 4d": 36, "Tl 6p": 1, "the rest": 2}, "shares_of_the_highest_filled_state_percent": {"Cl 3p": 71, "Ag 4d": 27, "the rest": 2}, "shares_of_the_lowest_empty_state_percent": {"Cl 3p": 60, "Ag 4d": 37, "Tl 6p": 1, "the rest": 3}}, "ground_state": {"method": "r²SCAN+rVV10", "program": "our DFT code", "energy_above_hull_meV_per_atom": 54, "magnetic_order": "antiferromagnetic", "kind_of_order_is_decided_in_this_method": false}, "notes_on_the_results": {"notes": ["Part of Tl 6p lies far down, among the s bands, which pull its lower mark down to −14.5 eV, and can pull its centre too, which comes out at −7.34 eV, so neither is given as a value.", "The highest energy at which Rb 4p holds most of the states is −8.93 eV, and the next band begins 3.05 eV above that.", "The remaining notes are on the crystal's structure and ground state.", "The magnetic order is undecided, since the lowest states are too close to rank with confidence.", "The gap depends on the order: in r²SCAN+rVV10 and on the same k-points, another state, with a net moment of 1.0 μB per formula unit, has a gap that is 0.09 eV narrower."]}, "run_times": {"this_property": ["Our DFT code, r²SCAN+rVV10 single point with density of states (18 atoms, 60 k-points, 420-point k-mesh for the density of states, spin-polarised): 7.4 min on 16 vCPUs (Intel Xeon)."]}}